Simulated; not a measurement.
{"formula": "RbKRuO4", "space_group": "P2_1/m", "property": "orbital make-up of the electronic states", "method": {"name": "r²SCAN, with Löwdin's projections of the states", "program": "our DFT code", "known_error": "In our tests on 61 crystals, our DFT code and VASP agreed within 0.05 eV on a centre and 1 point on a share nine times in ten, but another choice of orbitals often changes a share by 10 to 60% of itself, and typically moves a centre by 0.1 eV, or by 0.3 for an early metal's d and 0.7 for a metal's p."}, "notes": ["Our DFT code projects the states on free atoms' orbitals, made orthogonal by Löwdin's method, and our own script averages over energy, so counts and shares are approximate.", "A shell's centre is the mean energy of the middle 80% of its filled states, over all its element's atoms, and its marks are the means around their 10% and 90% points. Its count includes its share of the bonds, so a formally empty shell has one too.", "What a shell has below the lowest energy that is counted, as in the 2s bands of N, O and F, is left out, so its count can be short.", "Energies are from the valence-band top, and states are counted down to −12 eV, or −17 for Rb 4p and K 3p. A shell may have gaps between its marks, so its centre is a mean and needn't be a level. Weight in a distant band can pull a mark far out, and the centre too.", "The shares of the highest filled and the lowest empty state are means over any states that are degenerate with them. Those within 0.3 eV can differ, since a flatter band nearby can outweigh that state.", "The rest of the states lies in shells that aren't named, such as most elements' outer s, or in no orbital, as between the atoms. Most metals' empty p shells aren't projected on, so their neighbours' counts and shares take in part of that weight.", "These states are calculated without spin–orbit coupling, which would split Rb 4p.", "The remaining notes are on the crystal's structure and ground state.", "r²SCAN can choose the wrong magnetic order, or give one to a crystal that really has none."], "caution": "The crystal's structure or ground state is in some doubt; see the notes after the results.", "values": {"filled_shells": {"Rb 4p": {"electrons_per_atom": 6.0, "centre_eV": -10.51, "lower_mark_eV": -10.6, "upper_mark_eV": -10.4}, "K 3p": {"electrons_per_atom": 6.0, "centre_eV": -13.23, "lower_mark_eV": -13.3, "upper_mark_eV": -13.2}, "Ru 4d": {"electrons_per_atom": 5.4, "centre_eV": -5.71, "lower_mark_eV": -6.5, "upper_mark_eV": -1.3}, "O 2p": {"electrons_per_atom": 4.8, "centre_eV": -3.68, "lower_mark_eV": -6.2, "upper_mark_eV": -1.7}}, "shares_within_0.3_eV_of_the_valence_band_top_percent": {"O 2p": 58, "Ru 4d": 38, "the rest": 4}, "shares_within_0.3_eV_of_the_conduction_band_bottom_percent": {"Ru 4d": 48, "O 2p": 47, "the rest": 5}, "shares_of_the_highest_filled_state_percent": {"O 2p": 59, "Ru 4d": 38, "the rest": 3}, "shares_of_the_lowest_empty_state_percent": {"Ru 4d": 48, "O 2p": 44, "the rest": 8}}, "structure": {"cell": {"a": 6.389, "b": 6.234, "c": 7.615, "beta": 109.21}, "sites": [["Rb", "2e", 0.2016, 0.25, 0.4351], ["K", "2e", 0.3077, 0.25, 0.9605], ["Ru", "2e", 0.7503, 0.25, 0.8081], ["O", "2e", 0.9066, 0.25, 0.0473], ["O", "2e", 0.9224, 0.25, 0.6673], ["O", "4f", 0.4342, 0.5274, 0.2421]], "relaxed_in": "r²SCAN", "starting_structure": "a calculated one from the Alexandria database"}, "ground_state": {"method": "r²SCAN", "program": "our DFT code", "energy_above_hull_meV_per_atom": 40, "magnetic_order": "antiferromagnetic"}, "notes_on_the_results": {"notes": ["The highest energy at which Rb 4p holds most of the states is −10.39 eV, and the next band begins 3.80 eV above that. The highest energy at which K 3p holds most of the states is −13.14 eV, and the next band begins 2.50 eV above that.", "The remaining notes are on the crystal's structure and ground state.", "Without a U, the gap in r²SCAN of a compound with moments on an open d shell can be several times too narrow.", "The ground state leaves out spin–orbit coupling, which is strong on Ru, and can change or remove the moments, and with them the order and any gap."]}, "run_times": {"this_property": ["Our DFT code, r²SCAN single point with density of states (28 atoms, 36 k-points, 392-point k-mesh for the density of states, spin-polarised): 8.8 min on 16 vCPUs (Intel Xeon)."]}}